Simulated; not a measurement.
{"formula": "Fe3(PO4)2(OH)2", "space_group": "P2_1/c", "property": "refractive index and optical absorption", "method": {"name": "r²SCAN+U by independent particles, moved to HSE06's gap, without excitons, local fields, phonons or spin–orbit coupling", "program": "dft", "known_error": "We have no test on magnets, and in our tests on 54 other crystals with direct gaps over 1.2 eV, it missed the refractive index measured below the gap by 3% on average."}, "notes": ["In a magnet one shift for all transitions is crude, and those within an ion's own shell, which colour many such crystals, are missing.", "The onsets share the error of HSE06's gap. In our tests on 44 magnetic insulators of 3d metals, HSE06 missed the measured gap, mostly an edge of absorption, by 0.7 eV on average, and was usually too wide.", "Coordinates of k are in the reciprocal axes of the conventional cell.", "The remaining notes are on the crystal's structure and ground state.", "In our tests on oxides, the gap in r²SCAN with a U missed measured ones by 0.5 eV on average, and was about as often too wide as too narrow.", "r²SCAN+U can choose the wrong magnetic order, or give one to a crystal that really has none."], "caution": "Some of these results are doubtful; see the notes after them.", "structure": {"cell": {"a": 7.226, "b": 7.6, "c": 7.52, "beta": 119.88}, "sites": [["Fe", "2a", 0, 0, 0], ["Fe", "4e", 0.2675, 0.2312, 0.4907], ["H", "4e", 0.3943, 0.0633, 0.2966], ["P", "4e", 0.2467, 0.6091, 0.2417], ["O", "4e", 0.0518, 0.7258, 0.1053], ["O", "4e", 0.1804, 0.0185, 0.8606], ["O", "4e", 0.2641, 0.1348, 0.2377], ["O", "4e", 0.3179, 0.5008, 0.1145], ["O", "4e", 0.4301, 0.7264, 0.3885]], "relaxed_in": "r²SCAN+U (U = 2.5 eV on Fe)", "starting_structure": "a measured one from the Crystallography Open Database"}, "values": {"refractive_index_at_long_wavelengths": 1.91, "electronic_permittivity": 3.64, "refractive_index_at_589_nm": 1.67, "refractive_index_at_589_nm_by_polarisation": {"along b": 1.49, "along a": 1.56, "perpendicular to the ab plane": 1.92}, "birefringence_at_long_wavelengths": 0.118, "birefringence_at_589_nm": 0.432, "abbe_number": null, "onset_of_direct_absorption_at_1_per_μm_eV": 1.83, "onset_above_band_gap_eV": 0.01, "onset_of_direct_absorption_at_10_per_μm_eV": 1.83, "direct_absorption_at_589_nm_per_μm": 0.56, "efficiency_of_an_ideal_solar_cell_0.5_μm_thick_by_direct_absorption_percent": 13.0}, "measured": ["Measured: refractive index 1.81 (barbosalite, at 589 nm, mean index, natural mineral, minor Mn)."], "ground_state": {"method": "r²SCAN+U", "program": "dft", "energy_above_hull_meV_per_atom": 0, "magnetic_order": "antiferromagnetic"}, "notes_on_the_results": {"notes": ["Every transition is moved up by 0.53 eV, which makes the least direct gap 1.83 eV, as in HSE06. That is also its band gap, to within 0.02 eV.", "The transition across r²SCAN+U's least direct gap, at a point near k = (0.22, 0.33, 0.31), is weak: its Kane energy 2|p|²/m is 0.05 eV, as a mean over polarisations. No transition at that point up to 3.0 eV higher has a mean Kane energy of 1 eV. But absorption is strong just above that gap, so the transition across the least direct gap doesn't describe the edge.", "Some polarisation reaches 1 per μm at 1.83 eV, but from 2.18 to 2.80 eV none does, and only at 2.96 eV do they all. The first polarisation lies along b and the last nearly perpendicular to the bc plane, 90° apart. In between, the strongest absorption falls back to 0.00 per μm, at 2.40 eV.", "Up to 9 eV, the mean ε₂, smoothed, has peaks of 1.1 at 3.3 eV, 2.5 at 3.9 eV, 1.8 at 4.9 eV and 1.8 at 6.1 eV.", "Light of 589 nm lies above the direct gap, so the index there is the real part of a complex one, which we haven't tested and which can change fast with the wavelength. The mean index doesn't rise from 656 nm to 486, where it is 1.99 and 1.93, so it has no Abbe number.", "Sunlight (AM1.5G) offers 18.8 mA/cm² above the band gap of 1.83 eV, of which a film 500 nm thick on a mirror, with no reflection at its front, absorbs 9.3. With only the radiative loss of a perfect absorber with that gap, a film's efficiency would be 13.0%.", "A weaker band lies below the main absorption, and the onset at 1 per μm may be either's."]}, "run_times": {"this_property": ["HSE06 single point with band energies (34 atoms, 3×3×3 k-mesh, bands at 10 k-points, spin-polarised): 2.5 min on 16 vCPUs (AMD EPYC).", "r²SCAN+U single point with independent-particle optics, 2 runs (34 atoms, 5×5×5 k-mesh, spin-polarised): 2.6 min (1 k-point for the optics, 72 empty bands) and 62 min (116 empty bands) on 16 vCPUs (AMD EPYC).", "Together these used 18 vCPU-hours."]}}